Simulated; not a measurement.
{"material": "amorphous Ge₂₀Sb₁₃Te₆₇", "nominal_atomic_percent": {"Ge": 20.0, "Sb": 13.0, "Te": 67.0}, "how_its_cells_were_made": "A learned potential (a NEP) cooled 6 melts of about 100 atoms (starting temperature 1200 K) at 0.7 to 2.1 K/ps, under 0.3 GPa, and another, PET-MAD, annealed them. VASP, in r²SCAN+rVV10 without spin, then relaxed each glass's atoms and volume at 0 K. The melts were cooled under a load, which was chosen to bring six trial glasses near their measured densities. So fast a quench leaves more disorder than a real glass has, and the composition may really crystallise or unmix.", "remarks": ["Some of these results are doubtful; see the notes after them."], "cell": "Number 5 of 5. One cell's values scatter about the glass's.", "atoms_in_the_cell": {"Ge": 20, "Sb": 14, "Te": 68}, "structure": {"method": "A learned potential's quench, last relaxed in r²SCAN+rVV10 by our DFT code.", "cubic_cell_side_angstrom": 15.22, "positions_angstrom": {"Ge": [[0.18, 11.38, 12.23], [5.01, 13.86, 2.22], [15.02, 9.8, 8.32], [10.28, 5.34, 7.79], [14.64, 11.03, 4.93], [8.37, 6.84, 10.78], [9.98, 7.31, 14.19], [12.12, 2.72, 5.3], [6.53, 14.11, 11.44], [2.67, 5.68, 5.46], [9.8, 12.16, 9.71], [0.63, 3.95, 2.37], [3.12, 13.62, 13.08], [5.02, 13.32, 7.99], [5.43, 10.48, 15.22], [4.72, 5.57, 10.18], [14.97, 2.18, 11.77], [8.51, 3.73, 5.26], [1.83, 11.41, 1.61], [6.08, 5.89, 7.87]], "Sb": [[14.24, 8.82, 1.41], [12.96, 14.54, 10.02], [13.76, 5.76, 14.52], [4.34, 2.66, 3.72], [10.04, 1.09, 2.32], [3.71, 8.7, 8.57], [14.08, 4.18, 8.36], [2.93, 4.35, 14.33], [7.47, 12.04, 4.97], [13.87, 15.2, 2.86], [0.86, 1.65, 5.85], [1.14, 6.63, 11.35], [0.74, 8.78, 5.7], [10.89, 10.13, 5.83]], "Te": [[11.35, 13.83, 2.16], [7.61, 13.67, 2.63], [11.59, 12.47, 11.55], [7.82, 7.83, 8.41], [5.83, 1.72, 0.9], [5.72, 13.46, 13.81], [14.97, 14.33, 14.8], [2.4, 14.11, 0.5], [13.63, 11.89, 7.23], [8.92, 7.04, 1.33], [11.57, 2.91, 8.21], [13.41, 0.2, 5.68], [9.2, 14.42, 8.45], [10.07, 12.88, 5.74], [4.46, 11.2, 2.5], [11.66, 0.16, 14.47], [10.41, 4.87, 13.28], [9.01, 14.66, 14.42], [8.07, 10.41, 0.69], [1.48, 1.41, 3.08], [4.33, 9.41, 5.9], [12.21, 1.45, 11.86], [2.79, 12.68, 6.72], [1.02, 7.13, 14.25], [15.21, 1.5, 9.15], [14.09, 4.81, 11.41], [12.54, 2.54, 2.37], [6.31, 14.89, 6.34], [8.63, 0.38, 10.97], [6.72, 4.39, 3.53], [2.74, 4.08, 11.41], [9.57, 1.29, 5.15], [4.42, 7.8, 11.61], [14.27, 9.36, 10.89], [12.28, 8.47, 14.0], [12.73, 10.58, 3.15], [7.67, 3.36, 14.68], [1.45, 8.63, 2.94], [0.86, 12.87, 3.76], [10.46, 5.4, 5.0], [7.7, 3.69, 7.75], [12.83, 7.03, 8.13], [0.29, 13.62, 10.81], [3.21, 4.99, 2.51], [5.47, 6.37, 13.94], [3.57, 3.33, 6.42], [10.4, 9.8, 8.76], [8.48, 9.38, 4.52], [4.63, 7.99, 0.77], [1.83, 6.6, 8.19], [5.33, 6.77, 5.37], [9.34, 11.89, 13.87], [7.44, 11.62, 10.92], [9.61, 4.33, 1.18], [4.04, 14.69, 4.69], [6.31, 11.07, 8.37], [14.79, 4.12, 5.48], [4.34, 14.59, 10.13], [13.96, 11.82, 14.42], [2.16, 11.07, 9.06], [2.61, 10.94, 13.07], [13.37, 6.25, 2.12], [0.33, 3.15, 15.04], [10.86, 6.13, 10.8], [8.22, 8.6, 12.72], [6.97, 4.64, 11.23], [13.38, 7.56, 5.47], [4.45, 1.91, 13.75]]}}, "density": {"method": "The volume that VASP's r²SCAN+rVV10 gave after the learned potential's quench.", "known_error": "It was about 4% under the measured density in 32 chalcogenide glasses and films.", "g_per_cm3": 5.57}, "thermal_conductivity": {"method": "Calculated by the harmonic theory of Allen and Feldman, in r²SCAN+rVV10 without spin, by our plane-wave PAW DFT code. That relaxed the cell's atoms again at its volume, to 0.003 eV/Å, and found its force constants by perturbation theory, at 300 eV and Γ. They were interpolated to 4×4×4 wavevectors. The long-ranged forces of the Born charges are left out in this cell, where the filled and empty levels at that k-point, which may be a defect's, lie within 0.5 eV, and the levels there are smeared by 0.05 eV. A mode's diffusivity sums its couplings to the others by the heat flux, and we gave that sum's delta function a Gaussian's standard deviation of 0.27 meV, which is four spacings of the lower half of the modes. The modes have Bose–Einstein statistics, and the structure is frozen at every temperature. Anharmonicity, the long free paths of sound waves, any electrons' heat and a film's interfaces are left out.", "known_error": "It usually reads low, and it failed its check on changes. For about 35 chalcogenide glasses and films at room temperature, it gave a median of about 0.75 of the measured value, and 0.6 to 1.15 for eight in ten. Most bulk selenides read about 0.7, as did Ge₂Sb₂Te₅, the best-measured film, while one laboratory's films and two Te-rich glasses mostly read high. It followed the changes among bulk Ge–Ga–Se glasses, but among like tellurides it did worse than assuming none. Other temperatures are unchecked, and many such glasses soften or crystallise below 600 K.", "cautions": ["Some of these results are doubtful; see the notes after them."], "at_300_k_w_per_m_k": 0.142, "along_x_y_and_z_at_300_k_w_per_m_k": [0.154, 0.112, 0.161], "by_temperature_w_per_m_k": {"100 K": 0.134, "150 K": 0.139, "200 K": 0.141, "250 K": 0.142, "300 K": 0.142, "400 K": 0.143, "500 K": 0.143, "600 K": 0.143}, "notes_on_the_results": {"cautions": ["In this cell, some interpolated modes away from Γ are imaginary, and are left out."]}}, "notes_on_the_results": {"remarks": ["2 of the 6 melts showed Bragg peaks at first, and ended amorphous only when cooled again, faster.", "1 of the 6 melts ended with crystallites or stacked layers, and is left out."]}, "run_times": ["r²SCAN+rVV10 relaxation, perturbation theory and Allen–Feldman sums in our DFT code (102 atoms): 3,040 s on 16 vCPUs (AMD EPYC)."]}